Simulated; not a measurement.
{"formula": "Sc6MgAl", "space_group": "P4/mmm", "property": "plasma frequency and Fermi velocity", "method": {"name": "r²SCAN", "program": "The DFT code and BoltzTraP2 26.3.1", "known_error": "In our tests on 28 metals, its plasma frequencies missed the measured ones by 13% in the median and were mostly too high, most of all in the magnets Fe and FeSn, at 1.7 and 2.6 times the measured."}, "notes": ["BoltzTraP2 interpolated the bands from 264 irreducible k-points. The sums over the Fermi surface are at 300 K, without spin–orbit coupling. The plasma frequency is Drude's, unscreened. All electrons are taken to have one mean free path λ, which isn't calculated. Correlations that make electrons heavier are left out.", "These are the figures of the magnetic order that is given, and can change much with that order.", "The remaining notes are on the crystal's structure and ground state.", "r²SCAN can give a metal moments that are too large, or that the real one lacks, and can choose the wrong order."], "structure": {"cell": {"a": 4.5, "c": 9.132}, "sites": [["Sc", "1a", 0, 0, 0], ["Sc", "1b", 0, 0, 0.5], ["Sc", "4i", 0, 0.5, 0.2615], ["Mg", "1c", 0.5, 0.5, 0], ["Al", "1d", 0.5, 0.5, 0.5]], "relaxed_in": "r²SCAN", "starting_structure": "a calculated one from the Alexandria database"}, "values": {"plasma_frequency_eV": 2.62, "rms_fermi_velocity_1e5_m_per_s": 2.47, "resistivity_times_mean_free_path_1e-16_ohm_m2": 19.9, "lowest_plasma_frequency_eV": 2.16, "highest_plasma_frequency_eV": 2.82, "resistivity_times_mean_free_path_along_best_axis_1e-16_ohm_m2": 17.0, "resistivity_times_mean_free_path_along_worst_axis_1e-16_ohm_m2": 30.3, "spin_polarisation_of_current_percent": -1}, "ground_state": {"method": "r²SCAN", "program": "dft", "energy_above_hull_meV_per_atom": 48, "magnetic_order": "ferromagnetic"}, "notes_on_the_results": {"notes": ["The plasma frequency is 2.82 eV in the ab plane and 2.16 along c, with a root mean square of 2.62.", "The resistivity times λ is 17.0 × 10⁻¹⁶ Ω m² in the ab plane and 30.3 along c, with a harmonic mean of 19.9.", "The mean plasma frequency is 1.84 eV for the majority spin and 1.86 eV for the minority spin, which add in squares. In these sums the two spins have 0.76 and 0.23 states per eV and atom, with root-mean-square velocities of 1.98 and 3.64 × 10⁵ m/s. With one relaxation time, the current's spin polarisation is 1%, in favour of the minority spin."]}, "run_times": {"this_property": ["r²SCAN single point with band energies, 5 runs (8 atoms, 486 k-points, spin-polarised): from 15 s (bands at 50 k-points) to 22 s (bands at 320 k-points) on 16 vCPUs (AMD EPYC), summing to 94 s.", "BoltzTraP2, band interpolation and Boltzmann transport, 3 runs (8 atoms): from 3 s (14 bands, 50 irreducible k-points) to 5 s (16 bands, 264 irreducible k-points) on 4 vCPUs (AMD EPYC), summing to 12 s.", "Together these used 26 vCPU-minutes."]}}